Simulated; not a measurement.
{"formula": "Ga2(HPO3)3", "space_group": "P6_3/m", "property": "phonon spectrum", "method": {"name": "harmonic phonons by finite displacements in r²SCAN", "program": "The DFT code for the forces and phonopy 4.13 for the interpolation, with our own scripts for the force constants and sums", "known_error": "In our tests of r²SCAN on insulators without moments, the highest optical frequency at Γ, without any longitudinal shift, was typically 1.3% from the measured one (91 crystals) and the entropy at 298 K 1.2% (62), with nine in ten within about 6 and 4%, but one soft polar mode was 30% too low."}, "notes": ["The force constants are from frozen waves at 4 distinct wavevectors, on a superlattice that is at least 14 Å across.", "The LO–TO splitting is from Born charges and ε∞ found by perturbation theory with r²SCAN.", "The sums over the modes are given whether or not the crystal survives to each temperature, and leave out anharmonicity and thermal expansion.", "An instability between the calculated wavevectors could be missed, as could a weak one to a uniform strain.", "The Debye temperature is that of a Debye spectrum with the same mean frequency, and can lie far from the usual one, which rests on the sound waves.", "The dispersion's lines are in the reciprocal axes of the conventional cell, and run from Γ up to the wave that doubles the primitive cell. A point with * is interpolated, which is least sure for the lowest branches, and can make a real mode imaginary. At ζ = 0 the longitudinal modes have their shift for that direction. Only the lowest and the highest modes are listed, and … stands for the rest.", "The remaining notes are on the crystal's structure and ground state.", "The gap in r²SCAN is typically 20 to 30% too narrow, by our tests."], "values": {"has_imaginary_modes": false, "highest_frequency_cm-1": 2541, "optical_frequencies_at_gamma_cm-1": [79, 93, 93, 100, 100, 127, 127, 130, 130, 136, 144, 144, 170, 194, 194, 196, 207, 208, 222, 222, 228, 228, 228, 241, 249, 259, 268, 268, 275, 275, 280, 284, 284, 356, 356, 377, 379, 379, 379, 379, 386, 390, 390, 394, 428, 448, 448, 454, 454, 473, 477, 516, 516, 533, 533, 536, 536, 553, 553, 558, 558, 570, 583, 953, 953, 970, 970, 1016, 1016, 1016, 1016, 1017, 1017, 1017, 1020, 1020, 1022, 1027, 1037, 1049, 1056, 1088, 1088, 1093, 1093, 1104, 1135, 1135, 1140, 1140, 1182, 1206, 1221, 2533, 2533, 2534, 2534, 2538, 2540], "frequencies_at_zone_boundary_cm-1": {"M": [35, 53, 63, 71, 90, 93, 94, 102, 103, 115, 125, 126, 142, 143, 146, 156, 188, 188, 195, 196, 201, 221, 223, 228, 228, 233, 240, 266, 266, 272, 274, 276, 282, 284, 291, 292, 359, 373, 374, 375, 383, 385, 386, 388, 388, 401, 411, 414, 444, 449, 459, 460, 466, 468, 514, 518, 526, 534, 539, 539, 557, 560, 569, 571, 574, 580, 958, 960, 971, 987, 1014, 1015, 1015, 1015, 1016, 1020, 1021, 1022, 1022, 1022, 1031, 1032, 1044, 1052, 1092, 1096, 1097, 1099, 1133, 1134, 1142, 1144, 1175, 1194, 1195, 1206, 2534, 2534, 2535, 2536, 2538, 2541], "A": [64, 64, 64, 64, 116, 116, 116, 116, 131, 131, 131, 131, 144, 144, 145, 145, 173, 173, 201, 201, 201, 201, 211, 211, 251, 251, 251, 251, 255, 255, 290, 290, 290, 290, 294, 294, 368, 368, 368, 368, 373, 373, 385, 385, 385, 385, 420, 420, 449, 449, 449, 449, 476, 476, 522, 522, 522, 522, 555, 555, 557, 557, 557, 557, 576, 576, 959, 959, 959, 959, 1011, 1011, 1011, 1011, 1021, 1021, 1023, 1023, 1023, 1023, 1037, 1037, 1057, 1057, 1088, 1088, 1088, 1088, 1130, 1130, 1143, 1143, 1143, 1143, 1271, 1271, 2534, 2534, 2534, 2534, 2539, 2539], "L": [72, 72, 81, 81, 98, 98, 110, 110, 122, 122, 125, 125, 143, 143, 151, 151, 170, 170, 195, 195, 201, 201, 209, 209, 255, 255, 264, 264, 267, 267, 272, 272, 287, 287, 291, 291, 364, 364, 364, 364, 375, 375, 393, 393, 394, 394, 411, 411, 446, 446, 453, 453, 463, 463, 524, 524, 526, 526, 546, 546, 560, 560, 572, 572, 572, 572, 962, 962, 974, 974, 1013, 1013, 1017, 1017, 1019, 1019, 1022, 1022, 1023, 1023, 1029, 1029, 1048, 1048, 1092, 1092, 1101, 1101, 1119, 1119, 1144, 1144, 1147, 1147, 1252, 1252, 2534, 2534, 2535, 2535, 2539, 2539]}, "dispersion_cm-1": {"(ζ, 0, 0)": {"ζ = 0": [0, 0, 0, 79, 93, 93, 100, 100, 127, 127, 130, 130, 136, 144, 144, 170, 194, 194, 196, 207, 208, 222, 222, 228, 228, "…", 2533, 2534, 2534, 2537, 2538, 2540], "ζ = 1/4*": [24, 33, 38, 74, 93, 95, 100, 102, 114, 120, 126, 128, 138, 143, 145, "…", 2534, 2534, 2536, 2538, 2540], "ζ = 1/2": [35, 53, 63, 71, 90, 93, 94, 102, 103, 115, 125, 126, 142, 143, 146, "…", 2534, 2535, 2536, 2538, 2541]}, "(ζ, ζ, 0)": {"ζ = 0": [0, 0, 0, 79, 93, 93, 100, 100, 127, 127, 130, 130, 136, 144, 144, 170, 194, 194, 196, 207, 208, 222, 222, 228, 228, "…", 2533, 2534, 2534, 2537, 2538, 2540], "ζ = 1/3*": [36, 63, 63, 77, 77, 87, 99, 99, 103, 116, 131, 132, 132, 144, 144, 147, 192, 192, 194, 198, 198, 220, "…", 1200, 1200, 2534, 2534, 2535, 2535, 2538, 2541], "ζ = 1/2": [35, 53, 63, 71, 90, 93, 94, 102, 103, 115, 125, 126, 142, 143, 146, "…", 2534, 2535, 2536, 2538, 2541]}, "(0, 0, ζ)": {"ζ = 0": [0, 0, 0, 79, 93, 93, 100, 100, 127, 127, 130, 130, 136, 144, 144, 170, 194, 194, 196, 207, 222, 222, 228, 228, 228, 233, "…", 1284, 2533, 2533, 2534, 2534, 2538, 2540], "ζ = 1/4*": [33, 33, 82, 85, 85, 103, 106, 106, 122, 122, 130, 130, 139, 139, 142, 165, 196, 196, 196, 199, 208, 209, 209, "…", 1282, 2533, 2533, 2534, 2534, 2538, 2540], "ζ = 1/2": [64, 64, 64, 64, 116, 116, 116, 116, 131, 131, 131, 131, 144, 144, 145, 145, 173, 173, 201, 201, 201, 201, 211, 211, 251, 251, 251, 251, 255, 255, 290, 290, 290, 290, 294, 294, 368, 368, 368, 368, 373, 373, 385, 385, 385, 385, "…", 1130, 1130, 1143, 1143, 1143, 1143, 1271, 1271, 2534, 2534, 2534, 2534, 2539, 2539]}}, "density_of_states": {"bin_width_cm-1": 200, "percent_of_modes": [20, 25, 20, 0, 4, 24, 2, 0, 0, 0, 0, 0, 6]}, "mean_frequency_cm-1": 663, "mean_frequency_by_element_cm-1": {"Ga": 227, "H": 1464, "P": 600, "O": 514}, "debye_temperature_of_the_mean_frequency_K": 1272, "widest_gap_cm-1": 1249, "branch_groups": [{"branches": 36, "range_cm-1": [0, 295], "kinetic_energy_percent": {"O": 60, "Ga": 23, "P": 16}}, {"branches": 12, "range_cm-1": [356, 428], "kinetic_energy_percent": {"O": 52, "Ga": 26, "P": 18}}, {"branches": 6, "range_cm-1": [441, 477], "kinetic_energy_percent": {"O": 71, "P": 23}}, {"branches": 12, "range_cm-1": [513, 583], "kinetic_energy_percent": {"O": 72, "P": 24}}, {"branches": 4, "range_cm-1": [953, 994], "kinetic_energy_percent": {"O": 67, "P": 30}}, {"branches": 12, "range_cm-1": [1011, 1037], "kinetic_energy_percent": {"H": 82}}, {"branches": 2, "range_cm-1": [1044, 1059], "kinetic_energy_percent": {"O": 67, "H": 19, "P": 14}}, {"branches": 12, "range_cm-1": [1087, 1284], "kinetic_energy_percent": {"O": 68, "P": 28}}, {"branches": 6, "range_cm-1": [2533, 2541], "kinetic_energy_percent": {"H": 97}}], "zero_point_energy_meV_per_atom": 123.3, "vibrational_free_energy_meV_per_atom": {"50 K": 123, "100 K": 122, "200 K": 115, "298 K": 103, "600 K": 38, "1000 K": -95}, "vibrational_entropy_J_per_K_mol_atoms": {"50 K": 1.1, "100 K": 3.7, "200 K": 9.4, "298 K": 14.4, "600 K": 26.4, "1000 K": 37.2}, "isochoric_heat_capacity_J_per_K_mol_atoms": {"50 K": 2.2, "100 K": 5.7, "200 K": 10.9, "298 K": 14.3, "600 K": 19.8, "1000 K": 22.4}, "isochoric_specific_heat_at_298_K_J_per_g_K": 0.639, "mean_on_site_force_constant_N_per_m": {"Ga": 295, "H": 162, "P": 992, "O": 369}, "rms_displacement_along_one_axis_at_298_K_Å": {"Ga": 0.094, "H": 0.163, "P": 0.086, "O": 0.111}, "rms_displacement_along_one_axis_at_0_K_Å": {"Ga": 0.041, "H": 0.129, "P": 0.043, "O": 0.061}, "rms_displacement_by_axis_at_298_K_Å": {"Ga": {"c": 0.07, "perpendicular to c": 0.104}, "H": {"c": 0.174, "perpendicular to c": 0.158}, "P": {"c": 0.08, "perpendicular to c": 0.09}, "O": {"c": 0.097, "perpendicular to c": 0.118}}}, "structure": {"cell": {"a": 7.942, "c": 7.253}, "sites": [["Ga", "4f", "1/3", "2/3", 0.0504], ["H", "6h", 0.0262, 0.1829, 0.25], ["P", "6h", 0.3568, 0.0475, 0.25], ["O", "6h", 0.1297, 0.5188, 0.25], ["O", "12i", 0.1642, 0.7317, 0.5739]], "relaxed_in": "r²SCAN", "starting_structure": "a measured one from the Crystallography Open Database"}, "ground_state": {"method": "r²SCAN", "program": "dft", "energy_above_hull_meV_per_atom": 0, "magnetic_order": "none"}, "notes_on_the_results": {"notes": ["The optical frequencies at Γ are without the shift of the longitudinal modes, which takes none above the highest.", "The zone's boundary is listed only where a wave doubles the cell. The softest mode there has 41% of its kinetic energy on Ga, 38% on O and 21% on P, and moves the atoms mostly perpendicular to c. H moves furthest."]}, "run_times": {"this_property": ["r²SCAN single point (34 atoms, 48 k-points): 22 s on 4 vCPUs (AMD EPYC).", "r²SCAN single point, 85 runs: from 12 s (34 atoms, 48 k-points) to 30 s (68 atoms, 24 k-points) on 16 vCPUs, summing to 30 min.", "r²SCAN DFPT permittivity and Born charges with their ground state (34 atoms, 36 k-points, further k-points of its own for the field's response): 11 s on 16 vCPUs (AMD EPYC).", "phonopy, phonon spectrum and thermal properties from given force constants (34 atoms): 10 s on 4 vCPUs (AMD EPYC).", "phonopy, phonon density of states from given force constants (34 atoms): 6 s on 4 vCPUs (AMD EPYC).", "phonopy, phonon dispersion from given force constants (34 atoms): 3 s on 4 vCPUs (AMD EPYC).", "Together these used 8.2 vCPU-hours."]}}